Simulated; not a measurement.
{"formula": "TlCrCl3", "space_group": "Pnma", "property": "magnetic ordering temperature, exchange couplings and magnons", "method": {"name": "r²SCAN+U+rVV10 (U = 1 eV on Cr) fit to collinear orders' energies, with a classical Monte Carlo", "program": "The DFT code and UppASD 6.0.2", "known_error": "On oxides and fluorides with a U it was mostly too low, and came within a quarter of the measured ordering temperature for 7 of 9 in our first test but only 1 of 11 in a second, where it gave 0.1 to 2 times the measured one, and it was far too high for a ferromagnetic iodide."}, "notes": ["These values belong to the calculated collinear order, which may well not be the real one, and another order would have others.", "The couplings are from the energies of collinear orders, with the relaxed crystal held. 10 runs were made, in cells of up to 40 atoms. The k-meshes have 10 to 20 points.", "The Curie–Weiss temperature is much rougher than an ordering temperature, and can have the wrong sign where couplings compete.", "A coupling's neighbours are the number of such pairs that an atom of its first site has, on average.", "The model lacks the coupling between spins two steps apart along a row of neighbours that repeats every 3.90 Å. Where other fits of ours had such a coupling, it made 23 of 149 otherwise stable orders unstable, so a spiral isn't ruled out for the crystal.", "With the same couplings, quantum spins S would have mean-field and Curie–Weiss temperatures (S + 1)/S times as large as these classical ones.", "With a U the couplings and magnons may still be too strong. Classical spins order too low, which can hide that in the temperature.", "The values leave out spin–orbit coupling.", "The remaining notes are on the crystal's structure and ground state.", "In our tests on five chlorides and bromides, the gap in r²SCAN with a U was up to 1.5 eV too narrow.", "r²SCAN+U+rVV10 can choose the wrong magnetic order, or give one to a crystal that really has none."], "caution": "Some of these results are doubtful; see the notes after them.", "values": {"neel_temperature_K": null, "mean_field_temperature_K": 74, "curie_weiss_temperature_K": 26, "model_keeps_the_order": true, "magnon_bandwidth_meV": 16, "fastest_magnon_speed_km_per_s": 2.8, "mean_spins_with_what_they_induce_μB": {"Cr": 4.0}, "chief_couplings": [{"pair": "Cr–Cr", "distance_Å": 3.69, "neighbours": 2, "spins": "opposed", "J_meV": -3.08}, {"pair": "Cr–Cr", "distance_Å": 3.9, "neighbours": 2, "spins": "parallel", "J_meV": 6.44}]}, "structure": {"cell": {"a": 8.75, "b": 3.901, "c": 14.256}, "sites": [["Tl", "4c", 0.0604, 0.25, 0.1708], ["Cr", "4c", 0.3413, 0.25, 0.9494], ["Cl", "4c", 0.2282, 0.25, 0.7994], ["Cl", "4c", 0.3247, 0.25, 0.5035], ["Cl", "4c", 0.468, 0.25, 0.0991]], "relaxed_in": "r²SCAN+U+rVV10 (U = 1 eV on Cr)", "starting_structure": "a guess, made by putting other elements into another crystal's structure, and relaxing or resizing it with learned potentials"}, "ground_state": {"method": "r²SCAN+U+rVV10", "program": "dft", "energy_above_hull_meV_per_atom": 12, "magnetic_order": "antiferromagnetic"}, "notes_on_the_results": {"notes": ["They are fitted to E = −Σ J e·e over pairs of unit vectors, so a positive J favours parallel spins. There are 4 couplings, out to 7.2 Å, which take in those of longer bonds. Of the couplings, 2 are too small to tell from none, and taken as none. The fit has no separate term for one bond within that reach, at 6.64 Å, so its coupling is either missing or taken in by others. The fit misses the energies by 0.50 meV per spin, where those energies span 16 meV per spin. So large a misfit could hide weak couplings that matter, so the results are rough.", "All of one atom's couplings add up to: Cr +19.0 meV. In such a sum each counts as positive where it favours this order. In the model, parallel spins lie 6.2 meV per spin above this order, with the structure held.", "In the model this order is stable against every small turn, so no spiral, canting or other order lies lower.", "In a classical Monte Carlo (UppASD) it orders at 2.3 K, against 74 K in mean field. Its couplings of over a twentieth of the strongest join the spins only into chains. The Monte Carlo's figure then rests on what little holds the order together, and on the shape of the sample that was simulated, so it isn't given as a value. Whether and where the real crystal orders would also depend on quantum fluctuations and on the anisotropy, which is left out.", "The magnons are from linear spin-wave theory without anisotropy. The long waves' speed in the slowest direction couldn't be settled.", "The remaining notes are on the crystal's structure and ground state.", "The crystal lies 12 meV per atom above another structure of this formula, one from our own calculations in space group P2_1/c."]}, "run_times": {"this_property": ["r²SCAN+U+rVV10 single point, 3 runs (20 atoms, 20 k-points, spin-polarised): 45 to 55 s each on 4 vCPUs (Intel Xeon), summing to 2.6 min.", "r²SCAN+U+rVV10 single point, 7 runs (spin-polarised): from 7 s (20 atoms, 20 k-points) to 30 s (40 atoms, 12 k-points) on 16 vCPUs (Intel Xeon), summing to 2.5 min.", "UppASD, classical Heisenberg Monte Carlo temperature scan with the model's ground state and spin waves (4 spins and 8 couplings per cell, supercells of some thousands of spins): 19 s on 16 vCPUs (AMD EPYC).", "Together these used 55 vCPU-minutes."]}}